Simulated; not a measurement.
{"formula": "Sr2Pt4ZnGa3", "space_group": "P-4m2", "property": "plasma frequency and Fermi velocity", "method": {"name": "r²SCAN", "program": "The DFT code and BoltzTraP2 26.3.1", "known_error": "In our tests on 28 metals, its plasma frequencies missed the measured ones by 13% in the median and were mostly too high, most of all in the magnets Fe and FeSn, at 1.7 and 2.6 times the measured."}, "notes": ["BoltzTraP2 interpolated the bands from 115 irreducible k-points. The sums over the Fermi surface are at 300 K, without spin–orbit coupling. The plasma frequency is Drude's, unscreened. All electrons are taken to have one mean free path λ, which isn't calculated. Correlations that make electrons heavier are left out."], "values": {"plasma_frequency_eV": 4.5, "rms_fermi_velocity_1e5_m_per_s": 5.7, "resistivity_times_mean_free_path_1e-16_ohm_m2": 14.6, "lowest_plasma_frequency_eV": 3.6, "highest_plasma_frequency_eV": 4.88, "resistivity_times_mean_free_path_along_best_axis_1e-16_ohm_m2": 11.9, "resistivity_times_mean_free_path_along_worst_axis_1e-16_ohm_m2": 26.3}, "structure": {"cell": {"a": 4.378, "c": 10.264}, "sites": [["Sr", "2g", 0, 0.5, 0.2488], ["Pt", "1a", 0, 0, 0], ["Pt", "1b", 0.5, 0.5, 0], ["Pt", "2g", 0, 0.5, 0.6304], ["Zn", "1c", 0.5, 0.5, 0.5], ["Ga", "1d", 0, 0, 0.5], ["Ga", "2g", 0, 0.5, 0.8758]], "relaxed_in": "r²SCAN", "starting_structure": "a calculated one from the Alexandria database"}, "ground_state": {"method": "r²SCAN", "program": "dft", "energy_above_hull_meV_per_atom": 0, "magnetic_order": "none"}, "notes_on_the_results": {"notes": ["The plasma frequency is 4.88 eV in the ab plane and 3.60 along c, with a root mean square of 4.50. On their own k-mesh, these sums have 0.47 states per eV and atom at the Fermi level.", "The resistivity times λ is 11.9 × 10⁻¹⁶ Ω m² in the ab plane and 26.3 along c, with a harmonic mean of 14.6."]}, "run_times": {"this_property": ["r²SCAN single point with band energies (10 atoms, 256 k-points, bands at 50 k-points): 29 s on 4 vCPUs (AMD EPYC).", "r²SCAN single point with band energies, 2 runs (10 atoms, 256 k-points): 15 s (bands at 115 k-points) and 24 s (bands at 320 k-points) on 16 vCPUs (AMD EPYC).", "BoltzTraP2, band interpolation and Boltzmann transport, 2 runs (10 atoms, 10 bands): 7 s (50 irreducible k-points) and 8 s (115 irreducible k-points) on 4 vCPUs (AMD EPYC).", "Together these used 13 vCPU-minutes."]}}